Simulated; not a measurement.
{"series": "Loss of H from ZrHZ3 as a radical, in the gas", "what_changes": "the ligand Z, which stays", "about": "These values are gathered from the members' own records, and the series may have further members that aren't given here. A pair of members is compared in the methods that have both. The methods disagree on it if two put it in opposite orders, each by more than any stated margin, and it's otherwise too close to tell if one is within that margin. Signs are counted likewise. A percentage is null where the mean size is within the margin. Agreement between methods doesn't show that they're right.", "quantities": [{"quantity": "the reaction's enthalpy at 298 K, in kJ/mol", "methods_and_checks": ["Single points, in Gaussian bases, on PBE0-D3(BJ) structures, with shared vibrational and spin–orbit terms. CCSD(T) is in a triple-zeta basis, with MP2's correction to quadruple zeta. A member may never have been made. The check that follows covers only the members that are marked as within it. On 30 measured transition metals' bond enthalpies (nearly all to F, Cl or methyl, and none of them to Zr or Hf), ωB97M-V is off by a mean of 18 kJ/mol (4.8%), and passes the marks that were set beforehand."], "members": [{"member": "ZrH4 (Z = H)", "ωB97M-V": 304.5, "PBE0-D3(BJ)": 291.1, "r²SCAN-D4": 295.1, "ωB97M(2)": 300.3, "CCSD(T)": 306.7}, {"member": "ZrHCl3 (Z = Cl)", "ωB97M-V": 288.3, "PBE0-D3(BJ)": 277.1, "r²SCAN-D4": 282.4, "ωB97M(2)": 284.9, "CCSD(T)": 289.8}, {"member": "ZrH(NMe2)3 (Z = NMe2, dimethylamido)", "ωB97M-V": 329.4, "PBE0-D3(BJ)": 308.4, "r²SCAN-D4": 311.8, "ωB97M(2)": 324.1, "CCSD(T)": 324.7}, {"member": "ZrH(OMe)3 (Z = OMe, methoxo)", "ωB97M-V": 314.8, "PBE0-D3(BJ)": 298.1, "r²SCAN-D4": 300.1, "ωB97M(2)": 309.0, "CCSD(T)": 311.9}], "agreement": {"margin": 4.0, "all methods": {"on_each_member's_sign": {"agree": 4, "disagree": 0}, "on_each_pair's_order": {"agree": 6, "disagree": 0}}, "PBE0-D3(BJ) against ωB97M-V": {"on_each_member's_sign": {"agree": 4, "disagree": 0}, "on_each_pair's_order": {"agree": 6, "disagree": 0}, "mean_difference": -15.6, "mean_absolute_difference_as_percent_of_the_mean_size": 5.0, "mean_absolute_difference_in_changes_between_members_as_percent_of_their_mean_size": 24.5}, "r²SCAN-D4 against ωB97M-V": {"on_each_member's_sign": {"agree": 4, "disagree": 0}, "on_each_pair's_order": {"agree": 6, "disagree": 0}, "mean_difference": -11.9, "mean_absolute_difference_as_percent_of_the_mean_size": 3.8, "mean_absolute_difference_in_changes_between_members_as_percent_of_their_mean_size": 30.2}, "ωB97M(2) against ωB97M-V": {"on_each_member's_sign": {"agree": 4, "disagree": 0}, "on_each_pair's_order": {"agree": 6, "disagree": 0}, "mean_difference": -4.67, "mean_absolute_difference_as_percent_of_the_mean_size": 1.5, "mean_absolute_difference_in_changes_between_members_as_percent_of_their_mean_size": 6.2}, "CCSD(T) against ωB97M-V": {"on_each_member's_sign": {"agree": 4, "disagree": 0}, "on_each_pair's_order": {"agree": 6, "disagree": 0}, "mean_difference": -0.975, "mean_absolute_difference_as_percent_of_the_mean_size": 0.9, "mean_absolute_difference_in_changes_between_members_as_percent_of_their_mean_size": 18.8}}}, {"quantity": "the length of the bond that breaks, in Å", "methods_and_checks": ["Relaxed in PBE0-D3(BJ), in the DFT code. On 33 measured gas-phase bond lengths, PBE0-D3(BJ) is off by a mean of 0.009 Å (0.5%), and passes the marks that were set beforehand."], "members": [{"member": "ZrH4 (Z = H)", "PBE0-D3(BJ)": 1.843}, {"member": "ZrHCl3 (Z = Cl)", "PBE0-D3(BJ)": 1.824}, {"member": "ZrH(NMe2)3 (Z = NMe2, dimethylamido)", "PBE0-D3(BJ)": 1.895}, {"member": "ZrH(OMe)3 (Z = OMe, methoxo)", "PBE0-D3(BJ)": 1.874}]}]}